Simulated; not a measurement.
{"step": "AlClI2* → AlClI* + I*", "face": "θ-CuAl₂(001)", "about": "Part of a network of reactions for the thermal atomic layer deposition of CuAl2 on itself. The slab was cut from the crystal at rev-vdW-DF2's lattice (a = 6.044, c = 4.870 Å), and is 7.1 Å thick, with its lowest 55% of atoms held and Al outermost. In rev-vdW-DF2 it had the lowest surface energy of 29 endings of 9 low-index faces that aren't polar, each in its smallest cell, at chemical potentials midway between those of the film's equilibria with its two neighbouring solids. In rev-vdW-DF2's tests of this slab with Cl, CO and an adatom, a finer k-mesh than the energies' moved an energy of adsorption by up to 0.07 eV (5.8%), a wider cell (where the site was the same) by 0.02 eV (1.8%), and more held layers by 0.10 eV (8.0%), where the percentages are of those energies' mean size. The film is taken to be this form of the crystal, though it may grow in another, or be amorphous.", "method": "Plane-wave PAW DFT in our DFT code. rev-vdW-DF2 made the structures and vibrations, from starts that learned potentials proposed, and r²SCAN+rVV10, optB88-vdW and RPBE are single points on those structures. optB88-vdW is close kin to rev-vdW-DF2, so their agreement shows little, and RPBE has no dispersion, so it binds large fragments too weakly. A star marks what is adsorbed. Each fragment is alone in its cell on a clean face, where a film that grows is crowded and rough. Energies are electronic, with no zero-point energy unless they say so. The slab is Al64Cu24, with its lowest 48 atoms held, in a cell of 1.46 nm² by 25 Å, with a dipole correction. Its k-mesh is 3×3 for structures and 3×3 for energies, which are extrapolated from a Gaussian smearing of 0.2 eV. Each energy had a search for lower electronic states. rev-vdW-DF2's also tested for a magnet, and the other methods have spin only where it found one. Wavenumbers are with the slab held still, so by the reduced mass the stretch of a bond to one of its atoms is too low, by up to about half where that atom is much the lighter. Reactants and products are each at their lowest found, and apart, from runs that aren't among those timed here. Free molecules and solids were relaxed in rev-vdW-DF2 too, in cells and meshes of their own, and each method has one cutoff for them and the slab. Atoms count as bonded within 1.22 times the sum of their covalent radii plus 0.1 Å, and hollows of different stacking aren't told apart.", "search": "The learned potential PET-MAD began 18 scans and 40 guesses with the bonds half made, and refined the lowest, which it also tried at 24 other places. Another learned potential climbed from 32 copies of the lowest tops. DFT tried 4 of the lowest paths, and a lower one may exist. Moves between sites and conformers are taken to be faster than the step. One calculator jumped between all these structures, which is the likely cause of any warning on its trajectory's energy.", "known_errors": ["Against 15 barriers of small molecules on Ru, Rh, Ir and NiAl, derived from measurements (three are those of functionals that match molecular beams, one of them RPBE), the mean absolute error was 0.41 eV (46% of the mean size) in rev-vdW-DF2, 0.50 (55%) in r²SCAN+rVV10, 0.35 (39%) in optB88-vdW and 0.16 (18%) in RPBE. On average rev-vdW-DF2 put the 7 from the gas 0.56 eV (77%) too low, the 5 splittings on the surface 0.29 eV (31%) too low and the 3 recombinations 0.28 eV (22%) too high. In rev-vdW-DF2, 29 differences between them of over 0.2 eV (0.87 on average) were 58% off, and 86% had the right sign. So rev-vdW-DF2 missed our pass mark (0.2 eV and 25%, with differences under 50% off and 85% right in sign). RPBE met it. Trends between faces are barely tested. No measured case had a halogen, a precursor or a large ligand, or was on Mo or a silicide.", "In all 26 whole reactions that were checked against tabulated enthalpies (of metal halides, carbonyls and RuO₄), all four methods put the way from the gaseous precursor to the film too far uphill, by a mean 1.6 to 1.9 eV a molecule (47% to 57% of the mean size). Their spread doesn't show this error, and how it's shared among the steps is unknown.", "A random 162 steps were searched again on PET-MAD alone, about three times as hard and from another seed. In rev-vdW-DF2 its top was over 0.1 eV lower (about 14% of a typical barrier) in 24, and that much higher in 11. Only 10 of the lower ones were converged saddles that lead to the products, and those were at most 0.5 eV lower.", "As a test of the program alone, VASP made r²SCAN+rVV10 single points on the same structures for 1099 steps of smaller fragments without spin. Its barriers differed from our DFT code's by a mean 0.004 eV (0.6% of their mean size), and by at most 0.03."], "outcome": "The top is a saddle that was converged on DFT's forces, with a negative curvature along its mode. DFT relaxations from its two sides gave the structures before and after it. Those could stop at 0.05 eV/Å, so either may be a shelf and no true minimum.", "top_above_the_reactants_eV": {"rev-vdW-DF2": 0.18, "r²SCAN+rVV10": 0.22, "optB88-vdW": 0.19, "RPBE": 0.2, "range": "0.04 eV, 20% of their mean size (0.04 eV without RPBE)"}, "top_above_the_free_molecule_eV": {"rev-vdW-DF2": -1.93, "r²SCAN+rVV10": -1.85, "optB88-vdW": -2.01, "RPBE": -1.09, "range": "0.92 eV, 53% of their mean size (0.16 eV without RPBE)", "signs": "agree"}, "reaction_energy_eV": {"rev-vdW-DF2": 0.02, "r²SCAN+rVV10": -0.14, "optB88-vdW": 0.03, "RPBE": 0.05, "range": "0.19 eV, of values near zero (0.17 eV without RPBE)", "signs": "differ, but only by RPBE's"}, "rates": {"about": "By transition-state theory, at kT/h over the highest in free energy of the top and the two sides, with no tunnelling, diffusion or count of equivalent paths. Where two fragments meet, a constant is per site, and is to be multiplied by both coverages. The adsorbate's atoms vibrate harmonically on a rigid slab, with imaginary modes and those under 50 cm⁻¹ raised to that, which understates the entropy of what is loosely bound.", "°C": [200, 300, 400], "forward": {"rev-vdW-DF2_zero_point_change_to_the_top_eV": -0.01, "rev-vdW-DF2_prefactor_over_the_top_at_300_°C_per_s": "5.0e+12", "log10_rate_constant_per_s": {"rev-vdW-DF2": [10.9, 11.2, 11.5], "r²SCAN+rVV10": [10.5, 10.9, 11.2], "optB88-vdW": [10.7, 11.1, 11.4], "RPBE": [10.7, 11.0, 11.3], "range": [0.4, 0.3, 0.3], "range_without_RPBE": [0.4, 0.3, 0.3]}}, "backward": {"rev-vdW-DF2_zero_point_change_to_the_top_eV": -0.01, "rev-vdW-DF2_prefactor_over_the_top_at_300_°C_per_s": "3.4e+12", "log10_rate_constant_per_s": {"rev-vdW-DF2": [10.9, 11.2, 11.4], "r²SCAN+rVV10": [8.8, 9.4, 9.9], "optB88-vdW": [10.9, 11.2, 11.4], "RPBE": [11.0, 11.3, 11.5], "range": [2.2, 1.9, 1.6], "range_without_RPBE": [2.1, 1.8, 1.5]}}, "from_the_gas": {"about": "Of an ideal gas that is trapped at every collision, and then either leaves or takes this step, on 15 sites a nm².", "collisions_per_site_and_s_at_10_Pa": [4500.0, 4100.0, 3800.0], "log10_chance_per_collision": {"rev-vdW-DF2": [0.0, 0.0, 0.0], "r²SCAN+rVV10": [0.0, 0.0, 0.0], "optB88-vdW": [0.0, 0.0, 0.0], "RPBE": [0.0, 0.0, 0.0], "range": [0.0, 0.0, 0.0], "range_without_RPBE": [0.0, 0.0, 0.0]}}}, "in_rev-vdW-DF2": {"apart": {"AlClI2*": "Al to 1 Al; I to 1 Al (×2)", "AlClI*": "Al to 2 Al; I to 1 Al", "I*": "I to 2 Al"}, "along_the_path": {"before": {"eV_against_the_top_on_the_structures_mesh": -0.18, "parting_Al1–I3_Å": 2.74, "bonded": "Al to 1 Al; I to 1 Al (×2)"}, "top": {"eV_against_the_top_on_the_structures_mesh": 0.0, "parting_Al1–I3_Å": 3.5, "bonded": "Al to 3 Al; I to 1 Al (×2)"}, "after": {"eV_against_the_top_on_the_structures_mesh": -0.02, "parting_Al1–I3_Å": 4.11, "bonded": "Al to 3 Al; I to 1 Al (×2)"}}, "at_the_top": {"bonds_to_the_slab_Å": {"Al1–Al(s)": [2.55, 3.03, 3.1], "I3–Al(s)": [2.65], "I4–Al(s)": [2.83]}, "own_bonds_Å": {"Al1–Cl2": 2.13, "Al1–I4": 2.69}, "bader_charge_e": -1.29, "bader_charges_e": {"Al1": 0.94, "Cl2": -0.81, "I3": -0.69, "I4": -0.72}, "work_function_eV": {"clean": 4.06, "with_it": 4.76}, "largest_move_of_a_slab_atom_Å": 0.39, "wavenumbers_cm-1": "47i 22 31 35 46 57 72 79 113 135 272 491", "structure_Å": "Al1 0.00 0.00 2.33; Cl2 1.06 -0.96 3.91; I3 -3.44 -0.30 2.91; I4 -0.31 2.60 2.96; Al(s) 1.91 0.29 0.00; Al(s) -0.95 -0.90 0.15; Al(s) 0.02 2.22 0.17; Al(s) -3.92 0.10 0.34"}}, "notes": ["No barrier was sought between the gas and its adsorbed state."], "run_times": ["a search for a fragment's poses with the learned potential PET-MAD (92 atoms): 340 s on 16 vCPUs (AMD EPYC).", "a search for a step's saddles with the learned potential PET-MAD (92 atoms): 566 s on 16 vCPUs (AMD EPYC).", "rev-vdW-DF2 search for a saddle and its ends in our DFT code, with the learned potential PET-MAD choosing the steps, 2 runs (92 atoms): 466 to 1,048 s each on 16 vCPUs (AMD EPYC).", "rev-vdW-DF2 relaxation of a slab in our DFT code (88 atoms): 45 s on 16 vCPUs (AMD EPYC).", "rev-vdW-DF2 single point on a slab in our DFT code, with a search for lower electronic states, 3 runs (88 to 92 atoms): 29 to 243 s each on 16 vCPUs (AMD EPYC).", "r²SCAN+rVV10 single point on a slab in our DFT code, with a search for lower electronic states, 2 runs (88 to 92 atoms): 112 to 162 s each on 16 vCPUs (AMD EPYC).", "optB88-vdW single point on a slab in our DFT code, with a search for lower electronic states, 2 runs (88 to 92 atoms): 32 to 57 s each on 16 vCPUs (AMD EPYC).", "RPBE single point on a slab in our DFT code, with a search for lower electronic states, 2 runs (88 to 92 atoms): 34 to 40 s each on 16 vCPUs (AMD EPYC).", "searches for saddles and their ends with a learned potential, and not DFT (92 atoms): 13 s on one shared H100.", "rev-vdW-DF2 force constants of an adsorbate by finite differences in our DFT code (92 atoms): 858 s on 16 vCPUs (AMD EPYC)."]}